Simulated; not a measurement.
{"formula": "TiCoSb", "space_group": "F-43m", "property": "formation and cohesive energy", "units": {"formation energy": "eV per atom", "cohesive energy": "eV per atom"}, "notes": ["These energies are for 0 K, without zero-point motion, and without spin–orbit coupling unless their method names it.", "The starting structure is a calculated one from the Materials Project, with 3 atoms in the primitive cell.", "Each ground state has the lowest of a few collinear magnetic orders, which needn't be the real crystal's.", "A method without structure_from relaxed the crystal itself. Its time sums all of its runs on this crystal, with any search of magnetic orders. A method with structure_from starts from that ground state, whose runs its time leaves out, and so does one with relaxed_again_from, which then relaxes the crystal by its own method. Runs on elements and free atoms, which many crystals share, are mostly left out too. Machines differ, so like runs' times can differ severalfold. K-points are counted before symmetry."], "calculated": {"the local density approximation": [{"method": "LDA", "program": "our DFT code", "notes": ["Its PAW files were made for PBE, and in tests two programs' LDA formation energies typically differed by 0.01 eV per atom, and by 0.02 in oxides."], "values": {"formation energy": -0.76}, "magnetic_order": "none", "vCPU_hours": 0.02, "longest_run": "Our DFT code, LDA single point (3 atoms, 6×6×6 k-mesh, spin-polarised): 4 s on 4 vCPUs (AMD EPYC)"}], "GGAs": [{"method": "AM05", "program": "VASP 6.6.1", "values": {"formation energy": -0.699}, "magnetic_order": "none"}, {"method": "BLYP", "program": "our DFT code", "values": {"formation energy": -0.58}, "magnetic_order": "none", "vCPU_hours": 0.022, "longest_run": "Our DFT code, BLYP relaxation (3 atoms, 6×6×6 k-mesh, 5 steps): 5 s on 4 vCPUs (AMD EPYC)"}, {"method": "PBE", "program": "our DFT code", "values": {"formation energy": -0.654}, "magnetic_order": "none", "vCPU_hours": 0.027, "longest_run": "Our DFT code, PBE single point (3 atoms, 6×6×6 k-mesh, spin-polarised): 4 s on 4 vCPUs (AMD EPYC)"}, {"method": "PBEsol", "program": "our DFT code", "values": {"formation energy": -0.714}, "magnetic_order": "none", "vCPU_hours": 0.026, "longest_run": "Our DFT code, PBEsol single point (3 atoms, 6×6×6 k-mesh, spin-polarised): 4 s on 4 vCPUs (AMD EPYC)"}, {"method": "revPBE", "program": "our DFT code", "values": {"formation energy": -0.628}, "magnetic_order": "none", "vCPU_hours": 0.022, "longest_run": "Our DFT code, revPBE single point (3 atoms, 6×6×6 k-mesh, spin-polarised): 4 s on 4 vCPUs (AMD EPYC)"}, {"method": "RPBE", "program": "our DFT code", "values": {"formation energy": -0.618}, "magnetic_order": "none", "vCPU_hours": 0.023, "longest_run": "Our DFT code, RPBE single point (3 atoms, 6×6×6 k-mesh, spin-polarised): 5 s on 4 vCPUs (AMD EPYC)"}], "GGAs with dispersion forces": [{"method": "BEEF-vdW", "program": "VASP 6.6.1", "values": {"formation energy": -0.575}, "magnetic_order": "none"}, {"method": "optB86b-vdW", "program": "VASP 6.6.1", "values": {"formation energy": -0.665}, "magnetic_order": "none"}, {"method": "optB88-vdW", "program": "VASP 6.6.1", "values": {"formation energy": -0.654}, "magnetic_order": "none"}, {"method": "PBE+D3", "program": "our DFT code", "values": {"formation energy": -0.703}, "magnetic_order": "none", "vCPU_hours": 0.027, "longest_run": "Our DFT code, PBE+D3 single point (3 atoms, 6×6×6 k-mesh, spin-polarised): 4 s on 4 vCPUs (AMD EPYC)"}, {"method": "rev-vdW-DF2", "program": "VASP 6.6.1", "values": {"formation energy": -0.662}, "magnetic_order": "none"}, {"method": "revPBE+D3", "program": "our DFT code", "values": {"formation energy": -0.722}, "magnetic_order": "none", "vCPU_hours": 0.028, "longest_run": "Our DFT code, revPBE+D3 single point (3 atoms, 6×6×6 k-mesh, spin-polarised): 4 s on 4 vCPUs (AMD EPYC)"}, {"method": "rVV10", "program": "VASP 6.6.1", "values": {"formation energy": -0.562}, "magnetic_order": "none"}, {"method": "vdW-DF-cx", "program": "VASP 6.6.1", "values": {"formation energy": -0.684}, "magnetic_order": "none"}, {"method": "vdW-DF2", "program": "VASP 6.6.1", "values": {"formation energy": -0.481}, "magnetic_order": "none"}, {"method": "vdW-DF3-opt2", "program": "VASP 6.6.1", "values": {"formation energy": -0.667}, "magnetic_order": "none"}], "meta-GGAs": [{"method": "LAK", "program": "VASP 6.6.1", "values": {"formation energy": -0.445}, "magnetic_order": "none", "notes_on_the_results": {"notes": ["Its formation energy is from ω-Ti (space group P6/mmm, ferrimagnetic in LAK, unlike the real metal; LAK puts this form 16 meV per atom lower than hcp Ti), ferromagnetic fcc Co (space group Fm-3m; LAK puts this form 66 meV per atom lower than hcp Co) and rhombohedral Sb (space group R-3m)."]}}, {"method": "MS2", "program": "VASP 6.6.1", "values": {"formation energy": -0.615}, "magnetic_order": "none", "notes_on_the_results": {"notes": ["Its formation energy is from hcp Ti (space group P6_3/mmc), ferromagnetic fcc Co (space group Fm-3m, not its usual form) and rhombohedral Sb (space group R-3m)."]}}, {"method": "OFR2", "program": "VASP 6.6.1", "notes": ["In our tests this functional took one or more elements, which it isn't run on, to energies that seem too low by over 0.1 eV per atom. A compound could do the same."], "values": {"formation energy": -0.715}, "magnetic_order": "none"}, {"method": "revTPSS", "program": "VASP 6.6.1", "notes": ["In our tests this functional took one or more elements, which it isn't run on, to energies that seem too low by over 0.1 eV per atom. A compound could do the same."], "values": {"formation energy": -0.673}, "magnetic_order": "none"}, {"method": "r²SCAN", "program": "our DFT code", "values": {"formation energy": -0.658, "cohesive energy": 4.64}, "magnetic_order": "none", "vCPU_hours": 0.031, "longest_run": "Our DFT code, r²SCAN single point with band energies (3 atoms, 6×6×6 k-mesh, bands at 15 k-points): 7 s on 4 vCPUs (Intel Xeon Platinum 8488C)", "notes_on_the_results": {"notes": ["Its formation energy is from ω-Ti (space group P6/mmm, lower in r²SCAN than its usual form), ferromagnetic fcc Co (space group Fm-3m, lower in r²SCAN than its usual form) and rhombohedral Sb (space group R-3m)."]}}, {"method": "r²SCAN", "program": "VASP 6.6.1", "values": {"formation energy": -0.653, "cohesive energy": 4.62}, "magnetic_order": "none", "notes_on_the_results": {"notes": ["Its formation energy is from ω-Ti (space group P6/mmm, lower in r²SCAN than its usual form), ferromagnetic fcc Co (space group Fm-3m, lower in r²SCAN than its usual form) and rhombohedral Sb (space group R-3m)."]}}, {"method": "r²SCAN+D3", "program": "our DFT code", "values": {"formation energy": -0.686}, "magnetic_order": "none", "vCPU_hours": 0.024, "longest_run": "Our DFT code, r²SCAN+D3 single point (3 atoms, 6×6×6 k-mesh, spin-polarised): 5 s on 4 vCPUs (AMD EPYC)"}, {"method": "r²SCAN+D4", "program": "our DFT code", "values": {"formation energy": -0.673}, "magnetic_order": "none", "vCPU_hours": 0.024, "longest_run": "Our DFT code, r²SCAN+D4 single point (3 atoms, 6×6×6 k-mesh, spin-polarised): 5 s on 4 vCPUs (AMD EPYC)"}, {"method": "r²SCAN+rVV10", "program": "our DFT code", "values": {"formation energy": -0.67, "cohesive energy": 4.9}, "magnetic_order": "none", "vCPU_hours": 0.029, "longest_run": "Our DFT code, r²SCAN+rVV10 single point (3 atoms, 6×6×6 k-mesh, spin-polarised): 5 s on 4 vCPUs (AMD EPYC)", "notes_on_the_results": {"notes": ["Its formation energy is from ω-Ti (space group P6/mmm, lower in r²SCAN+rVV10 than its usual form), ferromagnetic fcc Co (space group Fm-3m, lower in r²SCAN+rVV10 than its usual form) and rhombohedral Sb (space group R-3m)."]}}, {"method": "r²SCAN+rVV10, corrected for spin–orbit coupling", "program": "our DFT code", "structure_from": "r²SCAN+rVV10", "spin_orbit_shift_from": {"formation energy": "r²SCAN+rVV10+SOC in our DFT code"}, "values": {"formation energy": -0.668}, "vCPU_hours": 0.0067, "longest_run": "Our DFT code, r²SCAN+rVV10+SOC single point with band energies (3 atoms, 5×5×5 k-mesh, bands at 8 k-points): 6 s on 4 vCPUs (AMD EPYC)", "notes_on_the_results": {"notes": ["Its formation energy is from ω-Ti (space group P6/mmm, lower in r²SCAN+rVV10 than its usual form), ferromagnetic fcc Co (space group Fm-3m, lower in r²SCAN+rVV10 than its usual form) and rhombohedral Sb (space group R-3m)."]}}, {"method": "r²SCAN, corrected for spin–orbit coupling", "program": "our DFT code", "structure_from": "r²SCAN", "spin_orbit_shift_from": {"formation energy": "r²SCAN+SOC in our DFT code"}, "values": {"formation energy": -0.655}, "vCPU_hours": 0.0078, "longest_run": "Our DFT code, r²SCAN+SOC single point with band energies (3 atoms, 5×5×5 k-mesh, bands at 8 k-points): 7 s on 4 vCPUs (Intel Xeon Platinum 8488C)", "notes_on_the_results": {"notes": ["Its formation energy is from ω-Ti (space group P6/mmm, lower in r²SCAN than its usual form), ferromagnetic fcc Co (space group Fm-3m, lower in r²SCAN than its usual form) and rhombohedral Sb (space group R-3m)."]}}], "hybrid functionals": [{"method": "HSE06", "program": "our DFT code", "values": {"formation energy": -0.546}, "magnetic_order": "none, undecided", "vCPU_hours": 0.66, "longest_run": "Our DFT code, HSE06 single point (3 atoms, 5×5×5 k-mesh, spin-polarised): 34 s on 16 vCPUs (Intel Xeon)", "notes_on_the_results": {"notes": ["Its formation energy is from ω-Ti (space group P6/mmm, ferrimagnetic in the lowest state that our search found in HSE06, unlike the real metal; HSE06 puts this form 38 meV per atom lower than hcp Ti), ferromagnetic fcc Co (space group Fm-3m; HSE06 puts this form 146 meV per atom lower than hcp Co) and rhombohedral Sb (space group R-3m)."]}}, {"method": "HSE06+D3", "program": "our DFT code", "values": {"formation energy": -0.644}, "magnetic_order": "none", "vCPU_hours": 0.95, "longest_run": "Our DFT code, HSE06+D3 relaxation (3 atoms, 5×5×5 k-mesh, spin-polarised, 6 steps): 66 s on 16 vCPUs (Intel Xeon)", "notes_on_the_results": {"notes": ["Its formation energy is from ω-Ti (space group P6/mmm, ferrimagnetic in the lowest state that our search found in HSE06+D3, unlike the real metal; HSE06+D3 puts this form 37 meV per atom lower than hcp Ti), ferromagnetic fcc Co (space group Fm-3m; HSE06+D3 puts this form 180 meV per atom lower than hcp Co) and rhombohedral Sb (space group R-3m)."]}}, {"method": "HSEsol", "program": "our DFT code", "values": {"formation energy": -0.625}, "magnetic_order": "none", "vCPU_hours": 2.5, "longest_run": "Our DFT code, HSEsol relaxation (3 atoms, 5×5×5 k-mesh, spin-polarised, 5 steps): 2.8 min on 16 vCPUs (AMD EPYC)", "notes_on_the_results": {"notes": ["Its formation energy is from ω-Ti (space group P6/mmm, ferrimagnetic in the lowest state that our search found in HSEsol, unlike the real metal; HSEsol puts this form 27 meV per atom lower than hcp Ti), ferromagnetic fcc Co (space group Fm-3m; HSEsol puts this form 172 meV per atom lower than hcp Co) and rhombohedral Sb (space group R-3m)."]}}, {"method": "r²SCAN0", "program": "our DFT code", "values": {"formation energy": -0.536}, "magnetic_order": "ferrimagnetic", "vCPU_hours": 0.66, "longest_run": "Our DFT code, r²SCAN0 single point (3 atoms, 5×5×5 k-mesh, spin-polarised): 75 s on 16 vCPUs (AMD EPYC)", "notes_on_the_results": {"notes": ["Its formation energy is from ω-Ti (space group P6/mmm, ferrimagnetic in the lowest state that our search found in r²SCAN0, unlike the real metal; r²SCAN0 puts this form 99 meV per atom lower than hcp Ti), hcp Co (space group P6_3/mmc, antiferromagnetic in the lowest state that our search found in r²SCAN0, unlike the real metal) and rhombohedral Sb (space group R-3m)."]}}, {"method": "HSE06, corrected for spin–orbit coupling", "program": "our DFT code", "structure_from": "HSE06", "spin_orbit_shift_from": {"formation energy": "r²SCAN+SOC in our DFT code"}, "values": {"formation energy": -0.544}, "vCPU_hours": 0.22, "longest_run": "Our DFT code, HSE06+SOC single point with band energies (3 atoms, 4×4×4 k-mesh, bands at 1 k-point): 49 s on 16 vCPUs (Intel Xeon)", "notes_on_the_results": {"notes": ["Its formation energy is from ω-Ti (space group P6/mmm, ferrimagnetic in the lowest state that our search found in HSE06, unlike the real metal; HSE06 puts this form 38 meV per atom lower than hcp Ti), ferromagnetic fcc Co (space group Fm-3m; HSE06 puts this form 146 meV per atom lower than hcp Co) and rhombohedral Sb (space group R-3m)."]}}]}, "without_a_value": [{"methods": ["PBE+U in our DFT code"], "why": "It ran, and gave no value of this that we count."}, {"methods": ["B3LYP in our DFT code"], "why": "It ran, and gave no value of this that we count. Its report says: Elemental Sb couldn't be calculated in B3LYP, so there is no formation energy."}, {"methods": ["SCAN in VASP"], "why": "Our set-up doesn't run it."}]}